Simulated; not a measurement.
{"formula": "ZnAl2Se4", "space_group": "I-4", "property": "point defect", "of": {"defect": "F on Se's site"}, "method": {"name": "HSE06 supercell at one k-point, with the atoms held where r²SCAN left them after a search in PBEsol, and corrected for its size", "program": "VASP 6.6.1, with our DFT code for the band gap and the permittivities, and pydefect 0.10.1 for the correction"}, "notes": ["Charges from +1 to −1 were calculated, in a supercell of 56 atoms whose images lie 11.1 Å apart. There, at one mean-value k-point, away from Γ, VASP relaxed eleven defect structures with PBEsol, and then, with r²SCAN, the best at each charge that the defect held. A relaxation stops, often at its first step in the second functional, once it is predicted to gain under 4 meV more in the first or 8 meV in the second, and that gain is counted. One that runs out of steps may have up to 50 meV left. The size correction (after Kumagai and Oba) uses a static permittivity of 8.3 to 8.4 by axis.", "Only the nearest neighbours are listed, so longer bonds may be left out.", "The remaining notes are on the crystal's structure and ground state.", "The gap in r²SCAN is typically 20 to 30% too narrow, by our tests."], "caution": "Some of these results are doubtful; see the notes after them.", "values": {"host_band_gap_eV": 3.3, "stable_charges": null, "transition_levels": [{"charges": "+1/-1", "above_valence_band_eV": null, "below_conduction_band_eV": null}]}, "structure": {"cell": {"a": 5.571, "c": 10.909}, "sites": [["Zn", "2a", 0, 0, 0], ["Al", "2b", 0, 0, 0.5], ["Al", "2c", 0, 0.5, 0.25], ["Se", "8g", 0.2385, 0.2511, 0.6313]], "relaxed_in": "r²SCAN", "starting_structure": "a measured one from the Crystallography Open Database"}, "ground_state": {"method": "r²SCAN", "program": "our DFT code", "energy_above_hull_meV_per_atom": 0, "magnetic_order": "none"}, "notes_on_the_results": {"notes": ["VASP then ran HSE06 on four of the defect's structures and on the perfect cell, with the atoms held. Those are the states that were stable in r²SCAN or might become so, and the hybrid hasn't tested any other charge. The valence-band top is the perfect cell's highest level, moved by r²SCAN's step from its k-point to the true top, and the gap of 3.3 eV is HSE06's by our DFT code.", "As the Fermi level rises through the gap, the defect's charge seems to go from +1 to −1. (+1/−1) isn't settled: at a charge of 0, the study in r²SCAN, with self-interaction taken out, traps its electron, and the hybrid binds it less than that study does, and by under 0.6 eV if at all, on a structure from that study. Whatever that state's energy, the charges +1 and −1 cross 2.48 eV above the valence-band top and 0.82 eV below the conduction-band bottom, so the donor level is at least that deep. The charge of −1 may not be stable at all, since the state at a charge of 0 may lie lower.", "Counting from the valence-band top, the study from r²SCAN's energies, in the same gap, has (+1/−1) at 2.42 eV.", "At a charge of +1, it has 2 Al at 1.87 Å, where Se had 2 Al at 2.40 Å and 1 Zn at 2.47 Å (of which 1 Zn is now 3.82 Å away), and lies 1.0 Å off the site, and one Zn atom has moved 0.7 Å away from the defect's site. At a charge of −1, it has 2 Al at 1.75 to 1.99 Å, where Se had 2 Al at 2.40 Å and 1 Zn at 2.47 Å (of which 1 Zn is now 2.98 Å away), and lies 1.2 Å off the site, and one Zn atom has moved 0.8 Å off its site.", "These further numbers aren't settled. A state at a charge of 0 isn't counted, since a carrier is bound less than in r²SCAN with its self-interaction taken out. If it is counted, then by HSE06's own states, at +1, 0 and −1, the metastable (+1/0) lies 0.48 eV below the conduction-band bottom.", "HSE06 often makes so wide a gap too narrow, by a few tenths of an eV or, in the widest, by over 2 eV, so levels may lie further from one edge or both than is given, and one just inside the true gap may be missed.", "The remaining notes are on the crystal's structure and ground state.", "Only estimates put some other structures of this formula higher, so one may still be lower. They rest partly on a stored DFT result in our DFT code's r²SCAN+rVV10, shifted by a fit to the scale of our DFT code's r²SCAN, and partly on a structure that a learned potential relaxed, and DFT didn't."], "on_the_method": {"known_error": "Twenty donors' levels were 0.13 eV from measured ones on average, but the eight deeper than 0.1 eV were 0.3 off and the worst 1.2."}}, "run_times": {"this_property": ["Our DFT code, r²SCAN single point (7 atoms, 4×4×4 k-mesh): 7 s on 4 vCPUs (Intel Xeon 6975P-C).", "Our DFT code, HSE06 single point with band energies (7 atoms, 4×4×4 k-mesh, bands at 2 k-points): 39 s on 16 vCPUs (Intel Xeon).", "Our DFT code, r²SCAN single point with band energies (7 atoms, 128 k-points, bands at 4 k-points): 8 s on 4 vCPUs (Intel Xeon 6975P-C).", "Our DFT code, r²SCAN DFPT Γ-point phonons, permittivity and Born charges with their ground state (7 atoms, 5×5×5 k-mesh, further k-points of its own for the field's response): 28 s on 16 vCPUs (AMD EPYC).", "pydefect, finite-size charge corrections, 18 runs: 2 to 3 s each on 4 vCPUs (AMD EPYC), summing to 44 s.", "Its runs, timed or not, include those on the perfect crystal, and the semilocal search for the defect's structures."]}}